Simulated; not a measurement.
{"formula": "Y3Al5O12", "space_group": "Ia-3d", "property": "the gap, split-off energies, and Rashba and valley splittings of an insulator", "method": {"name": "a study of the band edges with spin–orbit coupling, starting from the crystal as relaxed in r²SCAN", "program": "dft", "settings": {"functional": "r2SCAN"}, "run_in": "r²SCAN with spin–orbit coupling", "as_run": ["The DFT code calculated the crystal again in r²SCAN with spin–orbit coupling, self-consistently and with no atom moved."], "in_general": "The DFT code finds the band edges self-consistently with spin–orbit coupling, on the ground state's structure. A Rashba or other linear coefficient is half the slope at which the spins' branches part, from where time reversal joins them. In r²SCAN, split-off energies lie typically 5% under the measurements in Carrier and Wei (arXiv:cond-mat/0403409). One giant Rashba splitting matches Sakano's photoemission (arXiv:1205.3005). The gaps are too narrow. The DFT code gives the levels and spins. Our own scripts take their differences and slopes, and take the crystal field out of a split-off energy by Hopfield's model."}, "notes": ["The DFT code calculated the crystal again in r²SCAN with spin–orbit coupling, self-consistently and with no atom moved.", "The crystal has an inversion, which with time reversal keeps every level twofold, so no band's spins are split."], "structure": {"cell": {"a": 12.01}, "sites": [["Y", "24c", 0.125, 0, 0.25], ["Al", "16a", 0, 0, 0], ["Al", "24d", 0.375, 0, 0.25], ["O", "96h", 0.0307, 0.0504, 0.6489]], "relaxed_in": "r²SCAN", "starting_structure": "a measured one from the Crystallography Open Database"}, "values": {"band_gap_with_spin–orbit_coupling_in_r²SCAN_in_eV": 5.09, "split-off_energy_of_the_valence_edge_in_r²SCAN_in_eV": null, "spin_splitting_at_the_valence_edge_in_r²SCAN_in_meV": 0, "linear_coefficient_of_the_valence_edge's_spin_splitting_in_r²SCAN_in_eV_Å": 0, "share_of_Rashba's_pattern_in_the_valence_edge's_spins_in_r²SCAN_in_%": 0, "share_of_the_valence_edge's_spins_on_one_axis_in_r²SCAN_in_%": null, "overall_share_of_the_valence_edge's_spins_on_one_axis_in_r²SCAN_in_%": null, "split-off_energy_of_the_conduction_edge_in_r²SCAN_in_eV": null, "spin_splitting_at_the_conduction_edge_in_r²SCAN_in_meV": 0, "linear_coefficient_of_the_conduction_edge's_spin_splitting_in_r²SCAN_in_eV_Å": 0, "share_of_Rashba's_pattern_in_the_conduction_edge's_spins_in_r²SCAN_in_%": 0, "share_of_the_conduction_edge's_spins_on_one_axis_in_r²SCAN_in_%": null, "overall_share_of_the_conduction_edge's_spins_on_one_axis_in_r²SCAN_in_%": null, "valley_splitting_of_the_valence_edge_in_r²SCAN_in_meV": 0}, "notes_on_the_results": {"notes": ["Band gap with the coupling: 5.09 eV, direct, at Γ, against 5.10 eV without it.", "Without the coupling, the valence edge at Γ is a threefold level. With it, the second pair of levels there lies under 1 meV lower than the first, and the third 24 meV lower. The closest fit to one threefold level has a split-off energy of 24 meV. That doesn't count as a value, since without the coupling another level lies only 132 meV beyond it, and may be among those pairs.", "Without the coupling, the conduction edge isn't a threefold level that lies clear of the other bands, so it gets no split-off energy."]}, "run_times": {"this_calculation": ["r²SCAN+SOC single point with band energies (80 atoms, 3×3×3 k-mesh, with a search for the band edges over many further k-points): 40 s on 16 vCPUs (AMD EPYC)."]}}